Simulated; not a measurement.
{"formula": "MgPdZn4", "space_group": "F-43m", "property": "plasma frequency and Fermi velocity", "method": {"name": "r²SCAN", "program": "The DFT code and BoltzTraP2 26.3.1", "known_error": "In our tests on 28 metals, its plasma frequencies missed the measured ones by 13% in the median and were mostly too high, most of all in the magnets Fe and FeSn, at 1.7 and 2.6 times the measured."}, "notes": ["BoltzTraP2 interpolated the bands from 84 irreducible k-points. The sums over the Fermi surface are at 300 K, without spin–orbit coupling. The plasma frequency is Drude's, unscreened. All electrons are taken to have one mean free path λ, which isn't calculated. Correlations that make electrons heavier are left out."], "structure": {"cell": {"a": 7.033}, "sites": [["Mg", "4a", 0, 0, 0], ["Pd", "4c", 0.25, 0.25, 0.25], ["Zn", "16e", 0.6244, 0.6244, 0.6244]], "relaxed_in": "r²SCAN", "starting_structure": "a calculated one from the Alexandria database"}, "values": {"plasma_frequency_eV": 4.01, "rms_fermi_velocity_1e5_m_per_s": 7.35, "resistivity_times_mean_free_path_1e-16_ohm_m2": 23.0}, "ground_state": {"method": "r²SCAN", "program": "dft", "energy_above_hull_meV_per_atom": 27, "magnetic_order": "none"}, "notes_on_the_results": {"notes": ["On their own k-mesh, these sums have 0.16 states per eV and atom at the Fermi level."]}, "run_times": {"this_property": ["r²SCAN single point with band energies, 3 runs (6 atoms, 8×8×8 k-mesh): from 9 s (bands at 45 k-points) to 28 s (bands at 320 k-points) on 4 vCPUs (AMD EPYC), summing to 46 s.", "BoltzTraP2, band interpolation and Boltzmann transport, 2 runs (6 atoms, 4 bands): 7 s (84 irreducible k-points) and 8 s (45 irreducible k-points) on 4 vCPUs (Intel Xeon).", "Together these used 4.1 vCPU-minutes."]}}